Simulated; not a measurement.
{"formula": "C12H7ClFN3", "space_group": "P-1", "property": "spin–orbit splittings at the band edges", "method": {"name": "r²SCAN with spin–orbit coupling", "program": "dft", "known_error": "In our tests on 11 semiconductors with no atom heavier than tellurium, r²SCAN's split-off energies were typically 5% under the measured ones (in Carrier and Wei, arXiv:cond-mat/0403409), while its gaps are usually too narrow, and its spin splittings have had only one test against measurement (Sakano et al., arXiv:1205.3005)."}, "notes": ["The bands, and so the gap, were made self-consistent with spin–orbit coupling, with no atom moved.", "The crystal has an inversion, which with time reversal keeps every level twofold, so no band's spins are split.", "Coordinates of k are in the reciprocal axes of the conventional cell.", "The remaining notes are on the crystal's structure and ground state.", "In a crystal of molecules, the gap in r²SCAN+rVV10 was typically 35 to 45% narrower than by G₀W₀ in our tests."], "values": {"r²SCAN_gap_without_the_coupling_eV": 2.64, "r²SCAN_gap_with_the_coupling_eV": 2.64, "valence_top_at": "near k = (0.5, −0.42, 0.08)", "conduction_bottom_at": "near k = (0.5, −0.33, 0.33)", "valence_spin_splitting_meV": 0, "valence_spin_splitting_coefficient_α_eV_Å": 0, "conduction_spin_splitting_meV": 0, "conduction_spin_splitting_coefficient_α_eV_Å": 0}, "structure": {"cell": {"a": 5.546, "b": 7.409, "c": 12.956, "alpha": 106.97, "beta": 89.47, "gamma": 101.39}, "sites": [["C", "2i", 0.0359, 0.2393, 0.114], ["C", "2i", 0.0616, 0.324, 0.7881], ["C", "2i", 0.0652, 0.836, 0.6127], ["C", "2i", 0.0791, 0.2382, 0.2244], ["C", "2i", 0.1091, 0.8383, 0.7184], ["C", "2i", 0.1194, 0.3032, 0.9648], ["C", "2i", 0.1692, 0.2429, 0.4343], ["C", "2i", 0.1839, 0.7715, 0.2099], ["C", "2i", 0.1823, 0.8306, 0.9496], ["C", "2i", 0.2158, 0.3619, 0.8772], ["C", "2i", 0.3142, 0.3155, 0.2751], ["C", "2i", 0.361, 0.3186, 0.3805], ["H", "2i", 0.1217, 0.3651, 0.7171], ["H", "2i", 0.2078, 0.8964, 0.5675], ["H", "2i", 0.2914, 0.9028, 0.7567], ["H", "2i", 0.3636, 0.9004, 0.9354], ["H", "2i", 0.4061, 0.4378, 0.8831], ["H", "2i", 0.4607, 0.3723, 0.2304], ["H", "2i", 0.5427, 0.3756, 0.4199], ["N", "2i", 0.1288, 0.7902, 0.0442], ["N", "2i", 0.2193, 0.3208, 0.0607], ["N", "2i", 0.2845, 0.8304, 0.1305], ["Cl", "2i", 0.3782, 0.8138, 0.3218], ["F", "2i", 0.2149, 0.2426, 0.5368]], "relaxed_in": "r²SCAN+rVV10", "starting_structure": "a measured one from the Crystallography Open Database"}, "ground_state": {"method": "r²SCAN+rVV10", "program": "dft", "energy_above_hull_meV_per_atom": 350, "magnetic_order": "none"}, "notes_on_the_results": {"notes": ["Without the coupling, neither edge is a threefold level that lies clear of the other bands, so no split-off energy is given.", "The remaining notes are on the crystal's structure and ground state.", "Its volume ends 7% smaller than in the measured structure from which it began. The calculation leaves out thermal and zero-point expansion."]}, "run_times": {"this_property": ["r²SCAN single point, 2 runs (48 atoms): 9 s (24 k-points) and 18 s (100 k-points) on 16 vCPUs (AMD EPYC).", "r²SCAN single point with band energies, 2 runs (48 atoms, 24 k-points): 12 s (bands at 38 k-points) and 19 s (bands at 111 k-points) on 16 vCPUs.", "r²SCAN+SOC single point with band energies (48 atoms, 24 k-points, with a search for the band edges over many further k-points): 40 s on 16 vCPUs (Intel Xeon).", "Together these used 26 vCPU-minutes."]}}